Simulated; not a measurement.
{"material": "amorphous SiO₂/largely crystalline HfO₂ with an oxide layer of 75% Nb and 25% Dy", "family": "dipole layers between amorphous silica and largely crystalline hafnia", "design": {"dopant": "Dy", "codopant": "Nb", "share": 75}, "added_cations_1e14_per_cm2": {"Dy": 1.81, "Nb": 5.44}, "method": "Learned potentials made this structure. NEP89 quenched the two films, and PET-MAD relaxed them, and then, with every mass set to 25 u, melted the middle of the stack at 5000 K, held it at 3200 K for 4.5 ps, cooled it to 1400 K in 9 ps and then to 100 K, and relaxed it. r²SCAN in our DFT code at 500 eV (PAW, Γ point, dipole correction) then relaxed it for up to 12 steps, towards 0.12 eV/Å. Atoms tagged 0 stayed where the potentials put them, and those tagged 2 moved as one body. The undoped stacks' and crystalline oxides' values were calculated beforehand in our DFT code, with the same PAW files. A threshold shift is the vacuum step of a blank, which is the same stack with a layer of HfO₂, less this stack's. The learned potential is poor for open 4f shells, so it melted Y in place of Dy, and only the DFT relaxation tells the two apart. There Dy is trivalent, with its 4f electrons held in the core, so their levels are left out of the gap.", "check_against_measurements": "This method missed its check: for six elements, differences between mean shifts were 0.32 V off, where 0.25 was allowed and predicting no change gives 0.44. That supports a large change's direction, and not its size. The other quantities are unchecked. Measured with Dy alone, in other stacks: about −0.25 V from a 1 nm cap, of which an unknown share reached the interface (Van Elshocht et al., Journal of Vacuum Science and Technology B 27, 209, 2009). No measured shift was compared for Nb.", "limits": "There is no silicon channel, gate metal or fixed charge, and the layer was put at the interface by hand. The potentials have no explicit long-range electrostatics. PET-MAD's energies favour large dipoles more than r²SCAN's do, so it probably exaggerates differences between layers. The slab's free faces can set its gap. The melt's height is fixed by an assumed volume for each oxide, which the added thickness mostly repeats.", "note": "This is one small glass. Its step scatters from glass to glass by 0.6 to 1.2 V, depending on the layer, so only the mean of many is a prediction. A state's shares are as our DFT code divides it among the atoms, and another division would give other shares.", "caution": "Some of these results are doubtful; see the notes after them.", "zero_of_the_shifts": "The blank only adds HfO₂ to HfO₂, which should shift nothing, yet its vacuum step lies 0.26 ± 0.05 V from that of the stack with no layer, for an unknown cause. So the zero of these shifts is unsure by about that much, and those from the blank were mostly more negative than the measured ones. This layer's mean shift is negative from the blank and positive from the stack with no layer, so the calculation doesn't show which way it moves a threshold.", "threshold_shift_of_all_cells_V": {"mean": -0.151, "standard_error": 0.07, "cells": 128, "mean_from_the_stack_with_no_layer": 0.113}, "r2SCAN": {"vacuum_step_hafnia_less_silica_eV": -2.437, "slab_gap_eV": 2.792, "highest_filled_state_shares": {"O": 0.94, "Si": 0.0, "Hf": 0.05, "Nb": 0.0, "Dy": 0.0}, "lowest_empty_state_shares": {"O": 0.32, "Si": 0.0, "Hf": 0.03, "Nb": 0.65, "Dy": 0.01}, "threshold_shift_V": 1.334, "largest_force_left_eV_per_angstrom": 0.08, "dopants": {"Dy": {"effective_coordination_number": 4.46, "oxygen_bond_angstrom": 2.201, "share_of_its_oxygens_on_Si": 0.4, "share_of_its_oxygens_on_Hf": 0.4}, "Nb": {"effective_coordination_number": 4.71, "oxygen_bond_angstrom": 1.921, "share_of_its_oxygens_on_Si": 0.4, "share_of_its_oxygens_on_Hf": 0.36}}, "Si_O_Si_bridges": 41, "oxygens_on_one_Si": 14, "O_O_bonds": 0}, "structure_from_the_learned_potentials": {"cell_angstrom": [10.5, 10.5, 30.0], "elements": "O Si O Si O O Si Si O Si O Si O O O O Si O O O O Si Si O O O Si O O O O O Si O O O O Si O O O O Si O O Si Si Si O O O Si O O Si O O O O O O Si Si O O O O O Si Si Si Si O O O O O Hf O Hf O Hf O O O O Hf O O O Hf O O O Hf Hf O O O O O Hf O O O Hf O O O O O Hf Hf Hf Hf Hf Hf O O Hf O O O O Hf Hf O Hf O O Hf O Hf O O O O Hf Hf Hf O O O O O O O O O O Nb O O Nb O O O O O Dy Nb O O O Nb Dy Nb Nb O O", "tags": "11000111100000111010100001100110101010001001010000001100100111111111110012121112111122121221121111122122122212211212212221221212222211112212121111111111111111111111111111", "positions_angstrom": [[10.264, 9.97, 14.826], [7.488, 3.852, 10.983], [5.775, 4.204, 5.709], [0.482, 7.724, 6.352], [7.397, 4.171, 7.719], [2.789, 3.514, 10.108], [4.464, 1.285, 13.382], [1.653, 7.122, 12.262], [6.825, 3.159, 12.269], [7.151, 4.893, 6.272], [1.87, 5.605, 8.588], [2.647, 4.184, 8.598], [4.549, 8.046, 6.61], [10.038, 4.964, 7.584], [7.264, 2.745, 9.82], [0.744, 5.773, 12.173], [6.419, 6.652, 9.958], [0.224, 9.252, 5.808], [7.755, 7.56, 9.676], [6.677, 8.81, 7.723], [5.594, 0.524, 12.55], [1.114, 0.074, 6.26], [10.056, 5.0, 5.952], [2.691, 8.866, 8.513], [0.391, 0.531, 7.629], [0.986, 2.166, 11.584], [2.452, 2.858, 11.577], [0.072, 7.45, 7.928], [1.223, 1.496, 5.479], [6.748, 5.186, 10.482], [10.26, 10.296, 12.165], [8.544, 4.627, 5.448], [2.55, 9.139, 10.105], [0.797, 4.043, 5.472], [3.371, 1.67, 12.233], [3.434, 2.932, 5.763], [6.647, 9.962, 10.068], [5.918, 7.465, 7.241], [4.088, 4.281, 7.862], [10.306, 6.548, 5.47], [5.113, 4.982, 12.935], [8.363, 1.619, 7.814], [0.286, 5.98, 8.608], [0.955, 8.167, 13.283], [2.669, 10.062, 6.314], [6.066, 3.794, 13.529], [9.507, 0.617, 8.436], [7.537, 9.067, 9.069], [5.611, 6.534, 8.533], [2.092, 7.518, 6.3], [8.942, 9.605, 8.541], [4.738, 3.371, 6.666], [8.947, 4.363, 11.551], [9.81, 1.168, 9.922], [7.131, 2.637, 8.203], [1.788, 3.089, 7.726], [10.026, 6.014, 9.977], [5.706, 2.26, 7.436], [6.842, 6.506, 6.304], [2.238, 10.312, 16.922], [5.385, 8.627, 13.5], [0.401, 0.746, 11.027], [3.562, 5.181, 13.274], [5.627, 7.478, 11.085], [2.619, 4.04, 12.655], [3.091, 6.641, 12.813], [3.937, 9.492, 10.876], [1.861, 7.834, 10.814], [9.007, 9.593, 15.777], [9.758, 5.766, 11.53], [1.808, 2.898, 6.088], [3.081, 8.616, 6.948], [0.092, 0.318, 18.887], [1.922, 8.966, 24.548], [0.115, 2.972, 18.884], [5.422, 8.963, 24.544], [3.605, 4.87, 19.359], [10.436, 6.723, 20.476], [8.816, 7.917, 20.625], [3.673, 2.566, 24.11], [8.439, 3.471, 17.02], [3.694, 1.604, 20.394], [3.749, 0.172, 18.889], [3.122, 8.25, 19.482], [3.675, 4.036, 22.719], [7.175, 4.034, 22.728], [5.516, 4.301, 19.171], [1.931, 6.522, 24.492], [5.931, 7.163, 15.9], [0.172, 4.038, 22.732], [7.172, 2.561, 24.115], [1.922, 0.169, 20.773], [5.504, 0.158, 20.7], [8.922, 6.522, 24.5], [3.841, 6.624, 20.421], [0.141, 1.597, 20.421], [3.882, 0.269, 14.582], [3.731, 2.493, 18.268], [1.804, 5.733, 20.802], [1.926, 3.714, 24.54], [7.176, 1.309, 22.528], [5.153, 9.02, 19.191], [3.681, 6.564, 22.534], [0.165, 1.312, 22.534], [10.464, 5.479, 18.895], [5.425, 5.153, 23.016], [0.17, 9.284, 22.734], [7.175, 6.562, 22.537], [7.344, 5.461, 18.753], [3.671, 9.284, 22.727], [8.92, 3.713, 24.548], [8.896, 4.078, 19.167], [1.652, 4.3, 19.194], [3.674, 7.815, 24.121], [1.8, 9.701, 18.912], [0.172, 7.817, 24.128], [8.922, 5.154, 23.024], [1.991, 2.743, 20.541], [5.424, 1.27, 24.48], [7.173, 7.814, 24.124], [3.671, 1.309, 22.528], [8.885, 0.166, 20.881], [7.175, 9.281, 22.73], [5.424, 6.52, 24.494], [9.014, 9.393, 19.168], [0.171, 2.566, 24.118], [7.04, 2.907, 18.91], [5.424, 10.398, 23.011], [0.175, 6.564, 22.542], [8.92, 8.965, 24.552], [1.921, 10.401, 23.017], [5.42, 3.712, 24.541], [7.013, 6.929, 20.352], [5.227, 6.902, 18.883], [5.318, 2.741, 20.586], [8.862, 5.369, 20.876], [1.921, 1.274, 24.485], [8.921, 10.401, 23.018], [7.148, 1.5, 20.445], [1.926, 5.154, 23.018], [5.252, 4.49, 17.109], [8.919, 1.271, 24.491], [8.867, 2.691, 20.668], [5.595, 5.392, 20.918], [0.424, 8.299, 19.315], [8.161, 0.502, 15.931], [5.016, 9.716, 16.973], [7.103, 8.617, 19.034], [3.212, 8.094, 15.363], [5.719, 1.756, 16.655], [3.871, 0.915, 16.977], [1.595, 10.427, 10.299], [9.072, 7.049, 12.269], [7.495, 1.816, 17.11], [5.374, 8.032, 21.005], [8.337, 8.5, 14.755], [7.728, 9.326, 12.297], [2.039, 4.621, 17.237], [9.274, 8.96, 17.208], [1.872, 9.646, 14.686], [3.514, 3.979, 16.419], [2.982, 2.272, 15.877], [5.054, 2.626, 14.09], [7.749, 0.611, 18.604], [4.963, 8.561, 15.296], [7.103, 5.482, 16.411], [5.703, 9.336, 11.649], [9.258, 8.821, 13.031], [3.431, 5.033, 14.899], [7.006, 4.334, 14.684]]}, "structure_after_r2SCAN": {"cell_angstrom": [10.5, 10.5, 30.0], "elements": "O Si O Si O O Si Si O Si O Si O O O O Si O O O O Si Si O O O Si O O O O O Si O O O O Si O O O O Si O O Si Si Si O O O Si O O Si O O O O O O Si Si O O O O O Si Si Si Si O O O O O Hf O Hf O Hf O O O O Hf O O O Hf O O O Hf Hf O O O O O Hf O O O Hf O O O O O Hf Hf Hf Hf Hf Hf O O Hf O O O O Hf Hf O Hf O O Hf O Hf O O O O Hf Hf Hf O O O O O O O O O O Nb O O Nb O O O O O Dy Nb O O O Nb Dy Nb Nb O O", "tags": "11000111100000111010100001100110101010001001010000001100100111111111110012121112111122121221121111122122122212211212212221221212222211112212121111111111111111111111111111", "positions_angstrom": [[10.109, 9.957, 14.911], [7.438, 3.884, 10.987], [5.775, 4.204, 5.709], [0.482, 7.724, 6.352], [7.397, 4.171, 7.719], [2.799, 3.505, 10.096], [4.413, 1.325, 13.369], [1.578, 7.169, 12.248], [6.745, 3.239, 12.284], [7.151, 4.893, 6.272], [1.87, 5.605, 8.588], [2.647, 4.184, 8.598], [4.549, 8.046, 6.61], [10.038, 4.964, 7.584], [7.232, 2.77, 9.827], [0.678, 5.815, 12.187], [6.389, 6.681, 9.965], [0.224, 9.252, 5.808], [7.739, 7.572, 9.696], [6.677, 8.81, 7.723], [5.558, 0.588, 12.535], [1.114, 0.074, 6.26], [10.056, 5.0, 5.952], [2.691, 8.866, 8.513], [0.391, 0.531, 7.629], [0.934, 2.217, 11.546], [2.41, 2.879, 11.557], [0.072, 7.45, 7.928], [1.223, 1.496, 5.479], [6.693, 5.22, 10.508], [10.268, 10.4, 12.287], [8.544, 4.627, 5.448], [2.5, 9.158, 10.092], [0.797, 4.043, 5.472], [3.278, 1.672, 12.252], [3.434, 2.932, 5.763], [6.612, 9.988, 10.02], [5.918, 7.465, 7.241], [4.088, 4.281, 7.862], [10.306, 6.548, 5.47], [5.027, 5.064, 13.012], [8.363, 1.619, 7.814], [0.286, 5.98, 8.608], [0.862, 8.228, 13.241], [2.669, 10.062, 6.314], [5.975, 3.85, 13.548], [9.507, 0.617, 8.436], [7.537, 9.067, 9.069], [5.611, 6.534, 8.533], [2.092, 7.518, 6.3], [8.942, 9.605, 8.541], [4.738, 3.371, 6.666], [8.896, 4.4, 11.555], [9.755, 1.144, 9.942], [7.131, 2.637, 8.203], [1.788, 3.089, 7.726], [10.008, 6.025, 9.973], [5.706, 2.26, 7.436], [6.842, 6.506, 6.304], [1.973, 10.392, 16.829], [5.285, 8.706, 13.453], [0.356, 0.773, 11.052], [3.458, 5.234, 13.276], [5.6, 7.534, 11.076], [2.574, 4.077, 12.61], [3.016, 6.696, 12.801], [3.878, 9.54, 10.866], [1.811, 7.852, 10.792], [8.766, 9.666, 15.759], [9.701, 5.806, 11.526], [1.808, 2.898, 6.088], [3.081, 8.616, 6.948], [-0.276, 0.398, 18.814], [1.523, 9.028, 24.508], [-0.274, 3.05, 18.886], [5.023, 9.026, 24.504], [3.21, 4.973, 19.254], [10.049, 6.796, 20.434], [8.425, 7.968, 20.587], [3.274, 2.628, 24.07], [8.139, 3.569, 17.068], [3.324, 1.669, 20.375], [3.363, 0.263, 18.857], [2.737, 8.329, 19.412], [3.276, 4.098, 22.679], [6.775, 4.096, 22.688], [5.115, 4.343, 19.122], [1.532, 6.585, 24.452], [5.672, 7.291, 15.894], [-0.227, 4.101, 22.691], [6.773, 2.624, 24.074], [1.525, 0.235, 20.722], [5.116, 0.218, 20.673], [8.523, 6.584, 24.459], [3.442, 6.706, 20.368], [-0.231, 1.65, 20.374], [3.832, 0.322, 14.583], [3.525, 2.585, 18.198], [1.416, 5.799, 20.76], [1.527, 3.776, 24.5], [6.777, 1.371, 22.488], [4.771, 9.092, 19.141], [3.282, 6.626, 22.494], [-0.234, 1.375, 22.493], [10.062, 5.564, 18.849], [5.026, 5.215, 22.976], [-0.229, 9.346, 22.694], [6.776, 6.624, 22.497], [6.941, 5.521, 18.753], [3.272, 9.346, 22.687], [8.521, 3.775, 24.508], [8.505, 4.139, 19.165], [1.254, 4.39, 19.127], [3.275, 7.877, 24.081], [1.429, 9.782, 18.823], [-0.227, 7.879, 24.088], [8.523, 5.216, 22.984], [1.641, 2.812, 20.45], [5.024, 1.332, 24.44], [6.773, 7.876, 24.084], [3.272, 1.371, 22.488], [8.517, 0.22, 20.843], [6.775, 9.343, 22.69], [5.025, 6.582, 24.454], [8.633, 9.446, 19.138], [-0.228, 2.628, 24.078], [6.652, 2.96, 18.872], [5.024, 10.46, 22.971], [-0.225, 6.627, 22.502], [8.521, 9.027, 24.512], [1.522, 10.463, 22.977], [5.021, 3.774, 24.501], [6.603, 6.999, 20.323], [4.846, 6.992, 18.852], [4.937, 2.803, 20.579], [8.49, 5.43, 20.859], [1.522, 1.336, 24.445], [8.522, 10.464, 22.978], [6.766, 1.559, 20.399], [1.526, 5.217, 22.978], [4.933, 4.577, 17.058], [8.519, 1.333, 24.451], [8.472, 2.738, 20.647], [5.178, 5.446, 20.875], [0.054, 8.392, 19.312], [7.991, 0.62, 15.915], [4.73, 9.783, 16.993], [6.72, 8.69, 19.025], [2.998, 8.262, 15.222], [5.464, 1.796, 16.594], [3.622, 0.973, 16.947], [1.529, 10.429, 10.319], [9.008, 7.092, 12.27], [7.226, 1.904, 17.075], [4.967, 8.089, 20.982], [8.097, 8.641, 14.672], [7.71, 9.399, 12.194], [1.638, 4.584, 17.165], [8.883, 8.977, 17.188], [1.69, 9.84, 14.524], [3.189, 4.024, 16.402], [2.763, 2.313, 15.786], [4.956, 2.678, 14.07], [7.405, 0.682, 18.572], [4.75, 8.69, 15.215], [6.795, 5.58, 16.416], [5.647, 9.401, 11.596], [9.17, 8.869, 13.028], [3.194, 5.081, 14.886], [6.889, 4.346, 14.74]]}, "notes_on_the_results": {"known_limit": "Where our DFT code holds a lanthanide's 4f shell in the core, it uses pslibrary's PAW files with an added f projector. That projector was set by agreement with VASP, so a repeat in VASP isn't wholly independent. "}, "run_times": ["melt and quench of 2 cells with the learned potential PET-MAD, 64 runs (170 atoms): 2,602 to 6,623 s each on 4 vCPUs (AMD EPYC, Intel Xeon).", "r²SCAN relaxation in our DFT code, 128 runs (170 atoms): 112 to 731 s each on 16 vCPUs (AMD EPYC, Intel Xeon).", "HSE06 single point in our DFT code, 4 runs (170 atoms): 587 to 910 s each on 16 vCPUs (AMD EPYC, Intel Xeon)."]}